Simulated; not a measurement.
{"formula": "Ba2Ag2Zn3", "space_group": "C2/m", "property": "orbital make-up of the electronic states", "method": {"name": "r²SCAN, with Löwdin's projections of the states", "program": "our DFT code", "known_error": "In our tests on 61 crystals, our DFT code and VASP agreed within 0.05 eV on a centre and 1 point on a share nine times in ten, but another choice of orbitals often changes a share by 10 to 60% of itself, and typically moves a centre by 0.1 eV, or by 0.3 for an early metal's d and 0.7 for a metal's p."}, "notes": ["Our DFT code projects the states on free atoms' orbitals, made orthogonal by Löwdin's method, and our own script averages over energy, so counts and shares are approximate.", "A shell's centre is the mean energy of the middle 80% of its filled states, over all its element's atoms, and its marks are the means around their 10% and 90% points. Its count includes its share of the bonds, so a formally empty shell has one too.", "In our tests against measurement (in arXiv:1505.05245 and arXiv:2007.11150), r²SCAN put the d states of Zn and Cd 1.6 to 3.2 eV too high.", "Energies are from the Fermi level, and states are counted down to −12 eV, or −17 for Ba 5p and Zn 3d. A shell may have gaps between its marks, so its centre is a mean and needn't be a level. Weight in a distant band can pull a mark far out, and the centre too.", "Densities of states are of both spins, and are converged to about 5%, except beside narrow peaks and in dips. Those at the Fermi level are averaged over about 0.1 eV, so beside a steep edge they take in its tail.", "The empty d shell of Ba is projected on for the shares, and not for the counts.", "The d shell of Ba is wide enough to take in part of the neighbours' states, so its weight at the Fermi level can be too high.", "These states are calculated without spin–orbit coupling, which would split Ba 5p."], "caution": "Some of these results are doubtful; see the notes after them.", "values": {"filled_shells": {"Ba 5p": {"electrons_per_atom": 6.0, "centre_eV": -14.19, "lower_mark_eV": -14.3, "upper_mark_eV": -14.1}, "Ag 4d": {"electrons_per_atom": 9.9, "centre_eV": -5.01, "lower_mark_eV": -5.8, "upper_mark_eV": -4.4}, "Zn 3d": {"electrons_per_atom": 10.0, "centre_eV": -7.46, "lower_mark_eV": -7.9, "upper_mark_eV": -7.0}}, "states_at_the_fermi_level_per_eV_per_atom": 0.61, "mean_states_per_eV_per_atom_in_ranges_from_the_fermi_level": {"−1.5 to 0 eV": 0.41, "−0.3 to 0 eV": 0.6, "0 to 0.3 eV": 0.53, "0 to 1.5 eV": 0.71}, "shares_at_the_fermi_level_percent": {"Ba 5d": 46, "Ag 4d": 2, "the rest": 52}, "states_at_the_fermi_level_per_eV_per_atom_of_its_element": {"Ba 5d": 0.97, "Ag 4d": 0.043, "Zn 3d": 0.006}}, "structure": {"cell": {"a": 11.871, "b": 4.634, "c": 7.221, "beta": 105.73}, "sites": [["Ba", "4i", 0.3151, 0, 0.2777], ["Ag", "4i", 0.4194, 0, 0.8105], ["Zn", "2a", 0, 0, 0], ["Zn", "4i", 0.0418, 0, 0.358]], "relaxed_in": "r²SCAN", "starting_structure": "a calculated one from the Alexandria database"}, "ground_state": {"method": "r²SCAN", "program": "our DFT code", "energy_above_hull_meV_per_atom": 37, "magnetic_order": "none"}, "notes_on_the_results": {"notes": ["Within 1.5 eV of the Fermi level the density of states, per eV and atom and averaged over about 0.1 eV, is highest (0.95) at +1.15 eV. Within 1.5 eV of the Fermi level it is lowest (0.30) at −1.45 eV.", "The rest of the states lies in shells that aren't named, such as most elements' outer s, or in no orbital, as between the atoms. At the Fermi level it is so large that the named shells are a poor description. Most metals' empty p shells aren't projected on, so their neighbours' counts and shares take in part of that weight."]}, "run_times": {"this_property": ["Our DFT code, r²SCAN single point with density of states, 2 runs (7 atoms, 320 k-points, 2,250-point k-mesh for the density of states): 43 to 45 s each on 16 vCPUs (AMD EPYC).", "Of these, the runs added for the analysis of the shells (methods run: r²SCAN) used 12 vCPU-minutes.", "Of these, the runs added for the analysis of the Fermi level (methods run: r²SCAN) used 11 vCPU-minutes.", "A calculation may also rest on runs that weren't added for it."]}}